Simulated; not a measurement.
{"formula": "BaTcO4Br", "space_group": "C2/m", "property": "Bader charges", "method": {"name": "r²SCAN+rVV10, with Bader's analysis of the density", "program": "our DFT code", "known_error": "In our tests on over 100 crystals, our DFT code's and VASP's mean charges of an element differed by 0.01 e in the median, and by about 0.3 e at most, in perchlorates, where our DFT code's match a calculation with all the electrons."}, "notes": ["Sites are numbered by element in the order of the structure's list, and are given only where an element's atoms differ by 0.05 e or more.", "A Bader charge is not an oxidation state: in a salt it's usually smaller, and in an alloy it also counts how the atoms share the space.", "Our own script averages the atoms' charges, and gives any maximum of the density on a bond between two like atoms of a non-metal or metalloid to those atoms.", "The remaining notes are on the crystal's structure and ground state.", "The gap in r²SCAN+rVV10 is typically 20 to 30% too narrow, by our tests."], "structure": {"cell": {"a": 11.041, "b": 8.033, "c": 7.466, "beta": 102.29}, "sites": [["Ba", "4i", 0.2203, 0, 0.1466], ["Tc", "4i", 0.3706, 0, 0.7485], ["O", "4i", 0.2984, 0, 0.5227], ["O", "4i", 0.4733, 0, 0.236], ["O", "8j", 0.1682, 0.3285, 0.1372], ["Br", "4i", 0.0439, 0, 0.7524]], "relaxed_in": "r²SCAN+rVV10", "starting_structure": "a calculated one from the Alexandria database"}, "values": {"mean_charges_e": {"Ba": 1.67, "Tc": 2.63, "O": -0.89, "Br": -0.75}, "charges_of_unlike_sites_e": {"O1": -0.85, "O2": -0.85, "O3": -0.92}, "mean_basin_volumes_Å3": {"Ba": 25.6, "Tc": 11.1, "O": 18.4, "Br": 43.3}}, "ground_state": {"method": "r²SCAN+rVV10", "program": "our DFT code", "energy_above_hull_meV_per_atom": 55, "magnetic_order": "none"}, "notes_on_the_results": {"notes": ["The basins leave out 5% of the cell, where the density is under 0.001 electrons per bohr³."]}, "run_times": {"this_property": ["Our DFT code, r²SCAN+rVV10 single point with Bader charges (14 atoms, 144 k-points): 16 s on 16 vCPUs (Intel Xeon)."]}}